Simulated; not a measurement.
{"material": "amorphous SiO₂/largely crystalline HfO₂ with an oxide layer of 50% Dy and 50% Gd, at 3.6×10¹⁴ cations/cm²", "family": "thinner and thicker dipole layers between amorphous silica and largely crystalline hafnia", "design": {"dopant": "Dy", "codopant": "Gd", "share": 50, "cations": 4}, "added_cations_1e14_per_cm2": {"Dy": 1.81, "Gd": 1.81}, "method": "Learned potentials made this structure. NEP89 quenched the two films, and PET-MAD relaxed them, and then, with every mass set to 25 u, melted the middle of the stack at 5000 K, held it at 3200 K for 4.5 ps, cooled it to 1400 K in 9 ps and then to 100 K, and relaxed it. r²SCAN in VASP at 420 eV (PAW, Γ point, dipole correction) then relaxed it for up to 12 steps, towards 0.12 eV/Å. Atoms tagged 0 stayed where the potentials put them, and those tagged 2 moved as one body. A threshold shift is the vacuum step of a blank, which is the same stack with a layer of HfO₂, less this stack's. The learned potential is poor for open 4f shells, so it melted Y in place of Dy, and only the DFT relaxation tells the two apart. There Dy is trivalent, with its 4f electrons held in the core, so their levels are left out of the gap. The learned potential is poor for open 4f shells, so it melted Y in place of Gd, and only the DFT relaxation tells the two apart. There Gd is trivalent, with its 4f electrons held in the core, so their levels are left out of the gap. Our DFT code has no PAW file of Eu, Gd or Yb with 4f in the core, so VASP calculated these cells. The undoped ones are our DFT code's. The blank's layer has as many cations as this one. What HSE06 adds to the blank is taken from a blank with eight. No cell was tested for whether bonds still join the silica to the hafnia.", "check_against_measurements": "At this dose the method failed its check. With La, Al and Y, mean shifts from the blank were 0.165 V off, where predicting no shift gives 0.166, though the three came out in the measured order. From the stack with no layer, which wasn't the check's zero, they were 0.05 V off. The measured values were interpolated or scaled from other doses, and the other elements and quantities are unchecked at this one. Measured with Dy alone, in other stacks: about −0.25 V from a 1 nm cap, of which an unknown share reached the interface (Van Elshocht et al., Journal of Vacuum Science and Technology B 27, 209, 2009). Measured with Gd alone, in other stacks: about −0.35 V from a cap of unknown dose, though +0.11 V without the gate's silicon overlayer (Caraveo-Frescas et al., Applied Physics Letters, 2012).", "limits": "There is no silicon channel, gate metal or fixed charge, and the layer was put at the interface by hand. The potentials have no explicit long-range electrostatics. PET-MAD's energies favour large dipoles more than r²SCAN's do, so it probably exaggerates differences between layers. The slab's free faces can set its gap. The melt's height is fixed by an assumed volume for each oxide, which the added thickness mostly repeats.", "note": "This is one small glass. Its step scatters from glass to glass by 0.6 to 1.2 V, depending on the layer, so only the mean of many is a prediction. A state's shares are of its weight inside VASP's PAW spheres, and another division would give other shares.", "caution": "Some of these results are doubtful; see the notes after them.", "zero_of_the_shifts": "The blank only adds HfO₂ to HfO₂, which should shift nothing, yet its vacuum step lies 0.21 ± 0.05 V from that of the stack with no layer, for an unknown cause. So the zero of these shifts is unsure by about that much, and those from the blank were mostly more negative than the measured ones.", "threshold_shift_of_all_cells_V": {"mean": -0.305, "standard_error": 0.072, "cells": 127, "mean_from_the_stack_with_no_layer": -0.09}, "r2SCAN": {"vacuum_step_hafnia_less_silica_eV": -0.779, "slab_gap_eV": 3.988, "highest_filled_state_shares": {"O": 0.95, "Si": 0.0, "Hf": 0.05, "Gd": 0.0, "Dy": 0.0}, "lowest_empty_state_shares": {"O": 0.14, "Si": 0.02, "Hf": 0.53, "Gd": 0.2, "Dy": 0.12}, "threshold_shift_V": -0.595, "largest_force_left_eV_per_angstrom": 0.061, "dopants": {"Dy": {"effective_coordination_number": 4.51, "oxygen_bond_angstrom": 2.234, "share_of_its_oxygens_on_Si": 0.7, "share_of_its_oxygens_on_Hf": 0.8}, "Gd": {"effective_coordination_number": 5.01, "oxygen_bond_angstrom": 2.296, "share_of_its_oxygens_on_Si": 0.55, "share_of_its_oxygens_on_Hf": 0.55}}, "Si_O_Si_bridges": 40, "oxygens_on_one_Si": 16, "O_O_bonds": 0}, "structure_from_the_learned_potentials": {"cell_angstrom": [10.5, 10.5, 28.0], "elements": "O O O O Si O Si O O O O O Si O O Si Si Si O Si Si O O O Si O Si O O Si O O O Si O O O O O Si Si O O Si O O O O O Si Si O O O O O O Si Si O Si O O O Si Si O O Si O O Si O Hf Hf O O O O O O O O O O O O Hf O O Hf Hf O O O Hf Hf O O Hf O Hf Hf O Hf Hf Hf Hf O O Hf O Hf O O O O O O O O O O Hf O O O O Hf Hf Hf Hf O O O O Hf O Hf O O Hf O O Gd Dy O Dy O Gd O O O O", "tags": "0100111100100001010001101111000100100000111011001000101111110001101011012121122222111221122212221112111211211122221211112111212221121222222121111111111111", "positions_angstrom": [[7.958, 3.794, 7.696], [6.939, 8.447, 12.363], [5.118, 6.359, 5.396], [9.864, 5.05, 6.145], [2.882, 9.748, 9.553], [0.719, 2.87, 9.763], [2.656, 4.914, 10.97], [8.21, 3.499, 11.523], [9.252, 0.925, 7.847], [0.346, 1.408, 5.714], [1.757, 4.386, 12.237], [6.62, 9.999, 7.71], [1.799, 3.466, 8.658], [5.679, 4.941, 7.485], [5.818, 0.955, 5.537], [1.679, 7.72, 11.132], [1.825, 1.175, 6.392], [7.042, 7.462, 11.054], [1.164, 7.209, 6.603], [4.845, 2.131, 6.088], [5.746, 4.946, 5.852], [6.288, 3.808, 9.793], [6.124, 0.622, 12.708], [1.703, 10.051, 6.397], [0.902, 1.423, 10.483], [6.583, 5.936, 11.399], [6.541, 6.032, 16.64], [3.826, 3.792, 13.815], [5.318, 7.782, 7.726], [0.31, 5.913, 7.177], [3.46, 8.271, 6.051], [2.015, 6.29, 10.437], [8.858, 8.914, 8.876], [5.643, 9.071, 8.659], [2.833, 8.86, 10.9], [2.117, 8.838, 8.476], [7.311, 4.863, 5.387], [4.976, 3.59, 5.336], [1.847, 2.175, 7.68], [2.095, 8.552, 6.878], [9.575, 7.609, 9.456], [1.2, 1.568, 12.046], [7.573, 0.472, 10.015], [9.296, 1.217, 6.218], [1.603, 7.697, 12.74], [2.983, 3.957, 9.682], [4.357, 10.012, 8.977], [9.771, 6.56, 8.202], [8.534, 7.082, 10.565], [6.4, 3.652, 8.169], [5.002, 7.804, 6.126], [8.697, 2.614, 5.642], [0.33, 8.11, 10.341], [8.28, 0.032, 5.668], [10.019, 0.544, 10.308], [5.276, 2.49, 16.565], [4.021, 5.386, 11.699], [8.847, 0.049, 9.162], [6.092, 9.576, 13.178], [3.049, 1.259, 14.149], [6.719, 10.214, 6.073], [3.318, 1.574, 5.814], [5.481, 2.404, 7.598], [6.749, 4.618, 15.903], [6.814, 3.076, 16.406], [8.514, 4.124, 6.2], [2.149, 0.643, 9.803], [6.064, 8.851, 5.448], [6.882, 4.311, 11.243], [6.201, 8.319, 9.974], [1.253, 4.799, 7.909], [4.748, 4.93, 13.077], [6.311, 2.331, 20.841], [7.753, 9.297, 16.463], [7.776, 2.328, 22.233], [6.608, 9.543, 14.759], [10.164, 5.697, 16.866], [1.058, 5.831, 20.844], [1.058, 9.336, 20.84], [1.061, 2.334, 20.85], [9.034, 9.344, 20.643], [3.822, 7.585, 22.599], [8.561, 0.589, 16.971], [7.612, 3.078, 17.798], [1.74, 7.634, 15.342], [6.628, 4.077, 22.663], [3.785, 9.345, 20.644], [1.134, 0.365, 17.449], [3.754, 9.252, 16.104], [3.82, 4.083, 22.61], [5.198, 7.579, 21.134], [7.78, 5.828, 22.232], [10.122, 4.031, 18.94], [1.383, 7.584, 22.652], [9.036, 2.332, 20.651], [5.192, 0.581, 21.133], [1.76, 2.779, 13.569], [2.069, 6.085, 17.721], [5.964, 9.043, 17.284], [10.442, 0.584, 21.135], [5.1, 0.588, 18.998], [9.424, 1.349, 15.108], [4.126, 9.459, 18.207], [6.633, 7.579, 22.659], [3.86, 5.756, 18.515], [5.116, 8.044, 15.34], [7.781, 9.333, 22.229], [4.254, 2.383, 18.427], [10.42, 0.625, 19.018], [1.88, 9.068, 17.938], [2.53, 5.831, 22.229], [6.308, 9.33, 20.844], [2.529, 2.332, 22.238], [9.068, 4.083, 22.607], [5.101, 4.172, 18.998], [1.376, 0.581, 22.662], [0.132, 2.361, 17.019], [7.023, 7.242, 15.674], [2.752, 3.713, 18.11], [0.705, 0.129, 15.507], [9.067, 0.581, 22.608], [10.264, 7.365, 18.988], [2.95, 0.966, 17.721], [9.117, 5.837, 18.587], [6.625, 0.581, 22.658], [4.911, 6.296, 16.756], [3.818, 0.584, 22.606], [1.38, 4.085, 22.664], [10.445, 7.584, 21.131], [9.212, 2.156, 18.502], [0.734, 7.595, 17.103], [10.444, 4.081, 21.138], [9.488, 8.444, 16.628], [9.035, 5.834, 20.647], [9.072, 7.585, 22.6], [3.788, 5.829, 20.647], [2.529, 9.336, 22.228], [3.785, 2.336, 20.652], [5.192, 4.078, 21.138], [7.27, 6.174, 18.056], [6.309, 5.827, 20.847], [1.105, 4.244, 17.099], [4.491, 7.613, 19.004], [4.571, 9.018, 13.531], [2.317, 9.592, 14.28], [5.098, 2.005, 14.219], [7.41, 2.25, 15.142], [2.254, 6.031, 14.048], [8.898, 0.305, 13.626], [8.252, 1.351, 11.839], [1.681, 4.278, 15.227], [4.618, 6.256, 14.041], [10.394, 2.713, 14.149], [5.972, 3.921, 12.638]]}, "structure_after_r2SCAN": {"cell_angstrom": [10.5, 10.5, 28.0], "elements": "O O O O Si O Si O O O O O Si O O Si Si Si O Si Si O O O Si O Si O O Si O O O Si O O O O O Si Si O O Si O O O O O Si Si O O O O O O Si Si O Si O O O Si Si O O Si O O Si O Hf Hf O O O O O O O O O O O O Hf O O Hf Hf O O O Hf Hf O O Hf O Hf Hf O Hf Hf Hf Hf O O Hf O Hf O O O O O O O O O O Hf O O O O Hf Hf Hf Hf O O O O Hf O Hf O O Hf O O Gd Dy O Dy O Gd O O O O", "tags": "0100111100100001010001101111000100100000111011001000101111110001101011012121122222111221122212221112111211211122221211112111212221121222222121111111111111", "positions_angstrom": [[7.958, 3.794, 7.696], [6.978, 8.236, 12.375], [5.118, 6.359, 5.396], [9.864, 5.05, 6.145], [2.886, 9.72, 9.568], [0.702, 2.847, 9.738], [2.643, 4.765, 11.005], [8.284, 3.46, 11.473], [9.252, 0.925, 7.847], [0.346, 1.408, 5.714], [1.741, 4.172, 12.245], [6.62, 9.999, 7.71], [1.799, 3.466, 8.658], [5.679, 4.941, 7.485], [5.818, 0.955, 5.537], [1.71, 7.602, 11.127], [1.825, 1.175, 6.392], [7.028, 7.363, 11.004], [1.164, 7.209, 6.603], [4.845, 2.131, 6.088], [5.746, 4.946, 5.852], [6.294, 3.716, 9.782], [6.12, 0.341, 12.853], [1.703, 10.051, 6.397], [0.868, 1.381, 10.426], [6.558, 5.838, 11.292], [6.458, 5.471, 16.601], [3.87, 3.398, 13.747], [5.318, 7.782, 7.726], [0.31, 5.913, 7.177], [3.46, 8.271, 6.051], [2.055, 6.165, 10.458], [8.858, 8.914, 8.876], [5.643, 9.071, 8.659], [2.831, 8.784, 10.893], [2.117, 8.838, 8.476], [7.311, 4.863, 5.387], [4.976, 3.59, 5.336], [1.847, 2.175, 7.68], [2.095, 8.552, 6.878], [9.572, 7.597, 9.455], [1.153, 1.454, 11.988], [7.541, 0.464, 10.011], [9.296, 1.217, 6.218], [1.68, 7.487, 12.736], [3.0, 3.874, 9.677], [4.357, 10.012, 8.977], [9.771, 6.56, 8.202], [8.519, 7.018, 10.512], [6.4, 3.652, 8.169], [5.002, 7.804, 6.126], [8.697, 2.614, 5.642], [0.346, 8.011, 10.365], [8.28, 0.032, 5.668], [9.997, 0.503, 10.27], [5.346, 1.845, 16.596], [4.004, 5.17, 11.767], [8.817, 0.045, 9.153], [6.166, 9.284, 13.292], [2.951, 0.914, 14.174], [6.719, 10.214, 6.073], [3.318, 1.574, 5.814], [5.481, 2.404, 7.598], [6.609, 4.053, 15.841], [6.848, 2.542, 16.394], [8.514, 4.124, 6.2], [2.143, 0.611, 9.783], [6.064, 8.851, 5.448], [6.928, 4.234, 11.209], [6.201, 8.307, 9.976], [1.253, 4.799, 7.909], [4.755, 4.616, 13.091], [6.234, 1.616, 20.786], [7.713, 8.735, 16.592], [7.698, 1.614, 22.179], [6.722, 9.102, 14.848], [10.094, 5.047, 16.84], [0.98, 5.116, 20.79], [0.981, 8.621, 20.786], [0.983, 1.619, 20.796], [8.956, 8.629, 20.588], [3.745, 6.87, 22.545], [8.468, 0.058, 16.981], [7.714, 2.656, 17.747], [1.541, 7.138, 15.341], [6.551, 3.362, 22.608], [3.708, 8.63, 20.59], [1.051, -0.324, 17.44], [3.65, 8.632, 16.118], [3.743, 3.368, 22.556], [5.121, 6.864, 21.08], [7.703, 5.113, 22.178], [10.135, 3.353, 18.923], [1.306, 6.869, 22.598], [8.959, 1.617, 20.597], [5.115, -0.134, 21.078], [1.743, 2.465, 13.575], [2.003, 5.428, 17.711], [5.859, 8.432, 17.282], [10.365, -0.131, 21.081], [5.003, -0.106, 18.969], [9.428, 0.81, 15.074], [4.008, 8.763, 18.236], [6.556, 6.864, 22.604], [3.809, 5.069, 18.458], [5.134, 7.6, 15.35], [7.703, 8.618, 22.175], [4.184, 1.692, 18.399], [10.34, -0.05, 18.979], [1.811, 8.39, 17.957], [2.453, 5.116, 22.175], [6.23, 8.616, 20.79], [2.452, 1.618, 22.184], [8.99, 3.368, 22.552], [5.027, 3.47, 18.967], [1.299, -0.134, 22.607], [0.128, 1.724, 17.016], [6.98, 6.702, 15.674], [2.753, 3.057, 17.942], [0.621, -0.432, 15.494], [8.99, -0.134, 22.553], [10.158, 6.626, 18.96], [2.846, 0.306, 17.73], [9.028, 5.084, 18.55], [6.548, -0.134, 22.604], [4.838, 5.718, 16.742], [3.741, -0.131, 22.552], [1.302, 3.37, 22.61], [10.368, 6.869, 21.076], [9.191, 1.518, 18.464], [0.644, 6.928, 17.134], [10.367, 3.366, 21.084], [9.481, 7.96, 16.704], [8.958, 5.119, 20.592], [8.995, 6.87, 22.546], [3.71, 5.114, 20.592], [2.452, 8.621, 22.174], [3.708, 1.621, 20.598], [5.115, 3.363, 21.083], [7.218, 5.559, 18.005], [6.232, 5.112, 20.793], [1.07, 3.624, 17.029], [4.425, 6.916, 18.982], [4.646, 8.715, 13.632], [2.274, 9.147, 14.309], [4.988, 1.593, 14.308], [7.487, 1.769, 15.123], [2.213, 5.678, 14.024], [8.949, -0.042, 13.471], [8.187, 1.279, 11.901], [1.7, 3.893, 15.184], [4.579, 5.905, 14.098], [10.429, 2.243, 14.258], [6.051, 3.778, 12.589]]}, "notes_on_the_results": {"known_limit": "Where our DFT code holds a lanthanide's 4f shell in the core, it uses pslibrary's PAW files with an added f projector. That projector was set by agreement with VASP, so a repeat in VASP isn't wholly independent. "}, "run_times": ["melt and quench of 2 cells with the learned potential PET-MAD, 64 runs (154 atoms): 1,922 to 4,210 s each on 4 vCPUs (AMD EPYC, Intel Xeon).", "r²SCAN relaxation in VASP, 128 runs (154 atoms): 624 to 10,352 s each on 16 vCPUs (AMD EPYC, Intel Xeon).", "HSE06 single point in VASP, 4 runs (154 atoms): 999 to 1,909 s each on 16 vCPUs (AMD EPYC, Intel Xeon)."]}